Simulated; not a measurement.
{"title": "B₂H₆(g) → BH₃* + BH₃(g), at the two atoms of one dimer (bare Ge and bare Ge) on otherwise H-covered Ge(001)-2×1, strained by +1.5% in its plane", "sort": "dissociative adsorption", "process": "epitaxy on Ge from the vapour, or its doping, pretreatment or contamination", "equation": "B₂H₆(g) → BH₃* + BH₃(g)", "surface": "H-covered Ge(001)-2×1, strained by +1.5% in its plane: rows of dimers, eight to a cell. Each dangling bond bears H, except at the reacting site. The site is the two atoms of one dimer (Ge and Ge), which are bare. What it costs to uncover a site isn't counted. In the equation, * marks a group on the surface.", "molecules": ["diborane"], "series": [{"series": "dissociative adsorption, as the strain changes (reaction: B₂H₆(g) → BH₃* + BH₃(g); crystal: Ge; face: (001)-2×1; cover of the other sites: H; at the two atoms of one dimer (bare Ge and bare Ge))", "what_changes": "the strain", "here": "strained by +1.5% in its plane"}, {"series": "dissociative adsorption, as the crystal changes (reaction: B₂H₆(g) → BH₃* + BH₃(g); face: (001)-2×1; cover of the other sites: H; site: the two atoms of one dimer; strain: strained by +1.5% in its plane)", "what_changes": "the crystal", "here": "Ge, at the two atoms of one dimer (bare Ge and bare Ge)"}], "method": {"slab": "The slab has 7 atomic layers, and was built, before its strain, at the bulk's r²SCAN+rVV10 lattice constants. Its lowest two layers are held, as is the underside's ending of H. The top's reconstruction and cover were chosen, and weren't tested against others. For this record DFT relaxed all but the 64 held atoms of the slab's 158 (Ge₁₁₂H₄₆), in a periodic cell of 16.24 by 16.24 Å at 90° (2.64 nm²) that is 27.5 Å high.", "dft": "Plane-wave PAW DFT in our DFT code, with a cutoff of 510 eV (around which the plane waves fade out), the single k-point (0.25, 0.25), Gaussian smearing of 0.02 eV and a dipole correction. Each gas is one molecule in a box, at the same cutoff. Structures were converged on r²SCAN+rVV10's own forces, to 0.03 eV/Å unless a doubt says otherwise, by our optimiser, in which a learned potential only chooses the next point. Each energy is then a single point with a search for lower electronic states, magnetic ones included. The values in HSE06-D3(BJ), rev-vdW-DF2 and RPBE are such single points on r²SCAN+rVV10's structures, and not those methods' own minima or saddles. RPBE has no dispersion term, so can put a state that dispersion binds, as it does a large adsorbed molecule, far too high.", "search": "Paths were searched with the potential PET-MAD (PET-MAD-S 1.6, learned from r²SCAN without spin), with D3(BJ) added. From 2 choices of reacting atoms it relaxed 112 poses with the bonds half made, tried to climb from 22 of them to saddles, and drove the bonds from 26 other starts, and found 3 paths, repeats included. 2 of the lowest paths were then tried in DFT. The record gives one that runs downhill from the gas if there is one, and otherwise the lowest, preferring those without side reactions. A lower path, or another reaction altogether, may exist. Any barrier between the gas and the path's start wasn't searched for in DFT.", "zero_point_terms": "They are harmonic, from the vibrations of 12 atoms at and around the reacting bonds, with all the others held. Each is for r²SCAN+rVV10's own states, and needn't suit a method whose value is between others.", "warnings": "The optimiser's points go through the program's interface for dynamics, which can warn of a trajectory's energy whenever the search jumps to an unrelated structure. A real change of electronic state at a given structure shows against its single point, and is then listed as a doubt."}, "known_errors": ["This sort of step missed our check against measurements. Against 3 measured activation energies of hydrides' and HCl's sticking on Si(001) and Ge(001), with zero-point terms added and the lowest of our mechanisms for each, r²SCAN+rVV10 was off by 0.33 eV on average (98% of their mean size), and too low in each. On the same structures the error was 0.26 eV (77%) in HSE06-D3(BJ), 0.21 eV (62%) in rev-vdW-DF2, 0.19 eV (57%) in RPBE. An apparent activation energy of sticking is only a rough measure of the saddle's energy from the gas.", "In 94 random steps of this kind, a second search with two to four times the tries found a path more than 0.1 eV lower, or one with no barrier, in 6, where barriers averaged 1.0 eV. Six slower ones hadn't ended, and neither search can find a mechanism that wasn't among its routes.", "On our structures, mostly of non-metals, VASP's single points repeated 133 of r²SCAN+rVV10's barriers to 0.008 eV on average (1% of their mean size), and 159 reaction energies to 0.012 eV (1%). A finer k-mesh moved such values by under 0.01 eV on average (under 1%), and by 0.17 eV at most.", "Energies are electronic ones, extrapolated to no smearing, with no zero-point, thermal or entropy terms and no spin–orbit coupling. They hold for this slab and coverage, and the slab's size wasn't varied for this case."], "doubts": ["Some of these results are doubtful; see the notes after them."], "reacting_bonds": {"site_and_mechanism": "one BH₃ stays on a surface Ge atom", "bonds_to_form": ["B159–Ge11"], "bonds_to_break": ["B159–B160", "B159–H161", "B160–H162"]}, "outcome": "No saddle was found. The atoms were dragged into the product's bonding, and fell out of it when they were let go. So as far as it was followed, the step needs only the rise to the products apart. The rest of the way to the gas wasn't calculated.", "values": [{"quantity": "rise with no saddle", "definition": "The energy of the products apart less that of the path's start. r²SCAN+rVV10 found no saddle on the way. The other methods didn't test for one.", "eV": null, "withheld_because": ["This path's BH₃ lies well above the lowest product, so a route to that would probably rise much less."]}, {"quantity": "largest rise", "definition": "Each method's own largest rise from one state to a later one, between the reactants and the products, among the states that it calculated. In r²SCAN+rVV10 it's from the path's start to the products apart.", "eV": null, "withheld_because": ["This path's BH₃ lies well above the lowest product, so a route to that would probably rise much less."]}, {"quantity": "adsorption energy", "definition": "The energy of the path's start less that of the reactants apart. It's negative where the gas binds, before it reacts. Only places near the reacting sites were searched.", "eV": {"r²SCAN+rVV10": -0.29, "HSE06-D3(BJ)": -0.38, "rev-vdW-DF2": -0.28, "RPBE": 0.14}, "agreement": "The slab's 3 methods with dispersion agree on the sign, and span 0.10 eV, or 34% of r²SCAN+rVV10's value. RPBE, without dispersion, has the opposite sign to r²SCAN+rVV10.", "zero_point_term_to_add_eV": {"r²SCAN+rVV10": 0.02}}, {"quantity": "reaction energy", "definition": "The energy of the products apart less that of the reactants apart. It's negative where the step releases energy. The surface after was relaxed from this path's end, and may not be in its lowest form.", "eV": {"r²SCAN+rVV10": 1.05, "HSE06-D3(BJ)": 1.03, "rev-vdW-DF2": 1.07, "RPBE": 1.34}, "agreement": "The slab's 3 methods with dispersion agree on the sign, and span 0.04 eV, or 4% of r²SCAN+rVV10's value. RPBE, without dispersion, has the same sign as r²SCAN+rVV10.", "zero_point_term_to_add_eV": {"r²SCAN+rVV10": -0.19}}, {"quantity": "reaction energy to the lowest product found", "definition": "The same equation's energy, to the lowest product of a separate search over sites and conformers, which was built by rule and relaxed by DFT. No path to that product was calculated. This case's series take this value. Its route or site, before it relaxed: one BH₃ stays on a surface Ge atom. In it Ge12 is bonded to B159, Ge28, Ge24 and Ge11; B159 is bonded to H163, H164, H162, Ge12 and Ge11; H162 is bonded to B159 and Ge11.", "eV": {"r²SCAN+rVV10": 0.56, "HSE06-D3(BJ)": 0.6, "rev-vdW-DF2": 0.79, "RPBE": 0.98}, "agreement": "The slab's 3 methods with dispersion agree on the sign, and span 0.23 eV, or 41% of r²SCAN+rVV10's value. RPBE, without dispersion, has the same sign as r²SCAN+rVV10."}], "states": {"about": "All of these are r²SCAN+rVV10's, unless a key names another method. An atom's number is its place in the cell, and a bonded neighbour is any atom within about 1.3 times the sum of the covalent radii, which at a saddle can be a mere contact. Energies count from the surface before the step, with any arriving gas far away. Stiff vibrations are the harmonic ones above 1300 cm⁻¹, of the atoms around the reacting bonds alone. Bader's charges are left out where their basins were doubtful, and on a slab with covalent bonds between like atoms, where their signs can mislead. Löwdin's are on another scale, and are too positive by the electrons that their orbitals miss, as their mean shows. A slab's gap and edges are those of the whole thin slab at its k-points, surface states and underside included, so they aren't the material's own. Those points omit Γ, so they can overstate even the slab's gap, and serve only to compare states. Where a molecule has no bound empty level, its LUMO is a state of its box. The dipole is the whole cell's, and is positive where its positive end is on top.", "in_order": [{"state": "the surface before the step", "is": "a minimum", "bonded_neighbours_Å": {"Ge11": "Ge23 2.45, Ge27 2.45, Ge12 2.50"}, "loewdin_charges_e": {"Ge11": 0.21, "mean of all atoms": 0.03}, "gap_eV": {"r²SCAN+rVV10": 1.1, "HSE06-D3(BJ)": 1.47}, "band_edges_from_the_vacuum_eV": {"r²SCAN+rVV10": {"highest_filled": -5.1, "lowest_empty": -4.0}, "HSE06-D3(BJ)": {"highest_filled": -5.25, "lowest_empty": -3.78}}, "dipole_e_Å": 0.12}, {"state": "the arriving gas", "is": "a molecule of B₂H₆", "lengths_Å": {"B159–B160": 1.75, "B159–H161": 1.31, "B160–H162": 1.31}, "stiff_vibrations_per_cm": [1711, 1884, 2027, 2189, 2600, 2614, 2691, 2706], "bonded_neighbours_Å": {"B159": "H163 1.19, H164 1.19, H162 1.31, H161 1.31, B160 1.75", "B160": "H166 1.19, H165 1.19, H161 1.31, H162 1.31, B159 1.75", "H161": "B160 1.31, B159 1.31", "H162": "B159 1.31, B160 1.31"}, "loewdin_charges_e": {"B159": -0.15, "B160": -0.15, "H161": 0.21, "H162": 0.21, "mean of all atoms": 0.05}, "homo_lumo_gap_eV": {"r²SCAN+rVV10": 6.54, "HSE06-D3(BJ)": 7.48}}, {"state": "the path's start", "is": "a minimum", "energy_eV": -0.29, "lengths_Å": {"B159–Ge11": 3.05, "B159–B160": 1.74, "B159–H161": 1.3, "B160–H162": 1.33}, "stiff_vibrations_per_cm": [1668, 1833, 2048, 2172, 2391, 2613, 2683, 2713], "bonded_neighbours_Å": {"Ge11": "Ge27 2.47, Ge23 2.47, Ge12 2.54", "B159": "H164 1.18, H163 1.21, H161 1.30, H162 1.30, B160 1.74", "B160": "H166 1.19, H165 1.19, H161 1.33, H162 1.33, B159 1.74", "H161": "B159 1.30, B160 1.33", "H162": "B159 1.30, B160 1.33"}, "loewdin_charges_e": {"Ge11": 0.23, "B159": -0.14, "B160": -0.15, "H161": 0.23, "H162": 0.21, "mean of all atoms": 0.03}, "gap_eV": {"r²SCAN+rVV10": 1.4, "HSE06-D3(BJ)": 1.78}, "dipole_e_Å": 0.33}, {"state": "the path's end", "is": "no minimum, but the point to which the atoms were dragged", "energy_eV": 0.58, "lengths_Å": {"B159–Ge11": 2.2, "B159–B160": 2.33, "B159–H161": 2.46, "B160–H162": 1.58}, "other_bonds_since_the_reactants": "Ge11–H163 and Ge23–B159 formed"}, {"state": "the surface after the step", "is": "a minimum", "lengths_Å": {"B159–Ge11": 2.22}, "stiff_vibrations_per_cm": [1313, 1986, 2536, 2659], "bonded_neighbours_Å": {"Ge11": "H163 1.79, B159 2.22, Ge27 2.46, Ge12 2.53, Ge23 2.60", "B159": "H164 1.19, H162 1.20, H163 1.28, Ge11 2.22, Ge23 2.30", "H162": "B159 1.20"}, "loewdin_charges_e": {"Ge11": 0.35, "B159": -0.43, "H162": 0.08, "mean of all atoms": 0.03}, "gap_eV": {"r²SCAN+rVV10": 1.39, "HSE06-D3(BJ)": 1.76}, "band_edges_from_the_vacuum_eV": {"r²SCAN+rVV10": {"highest_filled": -5.15, "lowest_empty": -3.76}, "HSE06-D3(BJ)": {"highest_filled": -5.31, "lowest_empty": -3.55}}, "dipole_e_Å": 0.06, "other_bonds_since_the_reactants": "Ge11–H163 and Ge23–B159 formed"}, {"state": "the leaving gas", "is": "a molecule of BH₃", "stiff_vibrations_per_cm": [2559, 2690, 2691], "bonded_neighbours_Å": {"B160": "H161 1.19, H166 1.19, H165 1.19", "H161": "B160 1.19"}, "loewdin_charges_e": {"B160": 0.02, "H161": 0.06, "mean of all atoms": 0.05}, "homo_lumo_gap_eV": {"r²SCAN+rVV10": 6.27, "HSE06-D3(BJ)": 7.16}}]}, "structures": {"about": "Positions in Å of the reacting groups and the atoms that hold them, with the vacuum along +z. The slab is periodic in its plane, so two bonded atoms may be printed a cell apart. The minima and saddles are r²SCAN+rVV10's.", "the path's start": "Ge11 9.20 8.13 14.91; Ge12 11.63 8.12 15.65; Ge23 8.23 6.05 13.99; Ge27 8.24 10.19 13.97; B159 7.58 7.66 17.46; B160 6.12 8.46 17.99; H161 7.32 8.32 18.55; H162 6.40 7.75 16.90; H163 8.37 8.35 16.84; H164 7.84 6.53 17.70; H165 5.96 9.60 17.69; H166 5.35 7.84 18.64", "the surface after the step": "Ge11 9.21 8.20 14.97; Ge12 11.65 8.15 15.66; Ge23 8.16 5.99 14.08; Ge27 8.26 10.19 13.88; B159 7.79 6.95 16.14; H162 6.59 6.97 16.05; H163 8.10 8.17 16.38; H164 8.35 6.26 16.92"}, "notes_on_the_results": {"doubts": ["Another proposed path, which might be lower, came to nothing in DFT. What was to leave only moved into another bond."]}, "run_times": ["relaxations with the learned potential PET-MAD and D3(BJ) (158 atoms): 32 s on 8 vCPUs (Intel Xeon).", "search for the step's paths with the learned potential PET-MAD and D3(BJ) (166 atoms): 9,105 s on 16 vCPUs (AMD EPYC).", "r²SCAN+rVV10 relaxation in our DFT code, with the learned potential PET-MAD choosing the steps, 10 runs (158 to 166 atoms): 125 to 423 s each on 16 vCPUs (AMD EPYC, Intel Xeon).", "r²SCAN+rVV10 single point in our DFT code, with a search for lower electronic states, 12 runs (158 to 166 atoms): 362 to 1,391 s each on 16 vCPUs (AMD EPYC, Intel Xeon).", "r²SCAN+rVV10 relaxation of a molecule in our DFT code, with the learned potential PET-MAD choosing the steps, 2 runs (4 to 8 atoms): 18 to 25 s each on 8 vCPUs (AMD EPYC).", "r²SCAN+rVV10 single point of a molecule in our DFT code, with a search for lower electronic states, 2 runs (4 to 8 atoms): 19 to 27 s each on 8 vCPUs (AMD EPYC).", "r²SCAN+rVV10 search for saddles and their ends in our DFT code, with the learned potential PET-MAD choosing the steps (166 atoms): 22,409 s on 16 vCPUs (Intel Xeon).", "search for the lowest product with the learned potential PET-MAD and D3(BJ) (166 atoms): 479 s on 16 vCPUs (AMD EPYC).", "rev-vdW-DF2 single point in our DFT code, with a search for lower electronic states, 2 runs (158 to 162 atoms): 241 to 499 s each on 16 vCPUs (AMD EPYC, Intel Xeon).", "RPBE single point in our DFT code, with a search for lower electronic states, 2 runs (158 to 162 atoms): 195 to 213 s each on 16 vCPUs (AMD EPYC, Intel Xeon).", "HSE06-D3(BJ) single point in our DFT code, with a search for lower electronic states, 2 runs (158 to 162 atoms): 40 to 43 s each on one H100.", "ωB97M-V single point in our DFT code, with a search for lower electronic states (162 atoms): 139 s on one H100.", "rev-vdW-DF2 single point of a molecule in our DFT code, with a search for lower electronic states, 2 runs (4 to 8 atoms): 9 to 16 s each on 8 vCPUs (AMD EPYC, Intel Xeon).", "RPBE single point of a molecule in our DFT code, with a search for lower electronic states, 2 runs (4 to 8 atoms): 6 to 9 s each on 8 vCPUs (AMD EPYC, Intel Xeon).", "HSE06-D3(BJ) single point of a molecule in our DFT code, with a search for lower electronic states, 2 runs (4 to 8 atoms): 13 to 16 s each on 8 vCPUs (AMD EPYC, Intel Xeon).", "rev-vdW-DF2 single points on 2 structures in our DFT code, with a search for lower electronic states (166 atoms): 585 s on 16 vCPUs (AMD EPYC).", "RPBE single points on 2 structures in our DFT code, with a search for lower electronic states (166 atoms): 468 s on 16 vCPUs (Intel Xeon).", "HSE06-D3(BJ) single points on 2 structures in our DFT code, with a search for lower electronic states (166 atoms): 89 s on one H100.", "r²SCAN+rVV10 force constants by finite differences in our DFT code, 3 runs (158 to 166 atoms): 864 to 7,774 s each on 16 vCPUs (AMD EPYC, Intel Xeon).", "r²SCAN+rVV10 force constants by finite differences in our DFT code, 2 runs (4 to 8 atoms): 74 to 83 s each on 8 vCPUs (AMD EPYC, Intel Xeon)."]}